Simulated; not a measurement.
{"formula": "Ni3Se4", "space_group": "R-3m", "property": "Bader charges", "method": {"name": "r²SCAN+rVV10, with Bader's analysis of the density", "program": "our DFT code", "known_error": "In our tests on over 100 crystals, our DFT code's and VASP's mean charges of an element differed by 0.01 e in the median, and by about 0.3 e at most, in perchlorates, where our DFT code's match a calculation with all the electrons."}, "notes": ["Sites are numbered by element in the order of the structure's list, and are given only where an element's atoms differ by 0.05 e or more.", "A Bader charge is not an oxidation state: in a salt it's usually smaller, and in an alloy it also counts how the atoms share the space.", "Our own script averages the atoms' charges, and gives any maximum of the density on a bond between two like atoms of a non-metal or metalloid to those atoms.", "Electrons between the atoms, as in an electride, count as an atom's unless the density has a maximum there."], "caution": "The crystal's structure or ground state is in some doubt; see the notes after the results.", "structure": {"cell": {"a": 3.538, "c": 33.257}, "sites": [["Ni", "3a", 0, 0, 0], ["Ni", "6c", 0, 0, 0.1468], ["Se", "6c", 0, 0, 0.2967], ["Se", "6c", 0, 0, 0.449]], "relaxed_in": "r²SCAN+rVV10", "starting_structure": "a guess, made by putting other elements into a known structure and scaling its cell"}, "values": {"mean_charges_e": {"Ni": 0.32, "Se": -0.24}, "charges_of_unlike_sites_e": {"Ni1": 0.48, "Ni2": 0.24}, "mean_basin_volumes_Å3": {"Ni": 11.0, "Se": 21.8}}, "ground_state": {"method": "r²SCAN+rVV10", "program": "our DFT code", "energy_above_hull_meV_per_atom": 100, "magnetic_order": "none"}, "notes_on_the_results": {"notes": ["The remaining notes are on the crystal's structure and ground state.", "The crystal lies 100 meV per atom above another structure of this formula, one from the Materials Project in space group Fd-3m.", "Another structure of this formula, a measured one (COD 9009244) in space group C2/m, lies 67 meV per atom below the crystal."]}, "run_times": {"this_property": ["Our DFT code, r²SCAN+rVV10 single point with Bader charges (7 atoms, 784 k-points): 45 s on 4 vCPUs (Intel Xeon)."]}}